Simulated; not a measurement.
{"series": "W through sheets with a divacancy", "what_changes": "the sheet", "about": "These values are gathered from the members' own records, and the series may have further members that aren't given here. A pair of members is compared in the methods that have both. The methods disagree on it if two put it in opposite orders, each by more than any stated margin, and it's otherwise too close to tell if one is within that margin. Signs are counted likewise. A percentage is null where the mean size is within the margin. Agreement between methods doesn't show that they're right.", "quantities": [{"quantity": "the barrier for one neutral atom to pass through, from where it lands on the upper face (0 where it falls into the opening; a low one can hide a deep trap, as it leaves out the energy to get away), in eV", "methods_and_checks": ["Plane-wave PAW DFT in our DFT code, on a neutral, free-standing sheet. r²SCAN+rVV10 (in TaS₂ and NbS₂, rev-vdW-DF2) relaxed the minima and paths, which the learned potential PET-MAD-S 1.6 proposed, and the other functionals are single points at its structures. The barriers are unchecked, as we found no measured one for a metal's passage through a known opening. Against related measurements, mostly on supported sheets or bulk crystals, r²SCAN+rVV10 missed two of our marks. Taking a top under the free atom's energy plus 0.3 eV as passable, it gave 4 of 5 reported outcomes (3 of them inferred with DFT's help), but not the only one that was blocked, Au at bilayer silica. For K on graphene it gave a binding 46% (0.46 eV) stronger, and a height just over 7% lower, than those on graphite, against marks of 25% and 7%. It met our marks on 6 bond lengths in graphene's holes (1.2% off on average; 4 are EXAFS fits of N-doped carbon powders) and on adatoms' sites and magnetism (5 of 6 right, but not Co's site). The search can miss a lower path or minimum. A second one, with other random starts and twice the effort, moved 5 of 58 random cases' barriers by over 0.1 eV: one down by 0.4 eV (53%), and four up by 8 to 14%. Another learned potential led DFT to a barrier over 0.1 eV lower in 2 of 27 (by 4 to 5%), and to such a deeper minimum in 1 of 28 (by 7% of its binding). Cells about twice as large moved 10 barriers by 0.05 eV on average (1.5% of their mean, but 45% of the smallest), and their binding energies by up to 7%, though the cases that depend most on the k-mesh weren't among them. In 4 cases VASP, on the same structures, differed by up to 0.02 eV in the barrier (at most 8%) and up to 0.13 eV in the binding energy (29% of that one)."], "members": [{"member": "graphene", "note": "In r²SCAN+rVV10 the cell's moment is 0 μB at the upper landing and 2 at the top, so the barrier assumes that the spin changes freely on the way. In r²SCAN+rVV10 the opening holds the atom 7.9 eV more tightly than the perfect sheet does, so getting away costs more than passing.", "r²SCAN+rVV10": 1.5, "HSE06+rVV10": 1.37, "rev-vdW-DF2": 1.79, "RPBE": 1.73}, {"member": "monolayer h-BN", "note": "In r²SCAN+rVV10 the cell's moment is 2 μB at the upper landing and 0 at the top, so the barrier assumes that the spin changes freely on the way. In r²SCAN+rVV10 the opening holds the atom 8.8 eV more tightly than the perfect sheet does, so getting away costs more than passing.", "r²SCAN+rVV10": 1.02, "HSE06+rVV10": 1.11, "rev-vdW-DF2": 0.89, "RPBE": 0.94}], "agreement": {"margin": 0.1, "all methods": {"on_each_member's_sign": {"agree": 2, "disagree": 0}, "on_each_pair's_order": {"agree": 1, "disagree": 0}}, "HSE06+rVV10 against r²SCAN+rVV10": {"on_each_member's_sign": {"agree": 2, "disagree": 0}, "on_each_pair's_order": {"agree": 1, "disagree": 0}, "mean_difference": -0.02, "mean_absolute_difference_as_percent_of_the_mean_size": 8.7, "mean_absolute_difference_in_changes_between_members_as_percent_of_their_mean_size": 45.8}, "rev-vdW-DF2 against r²SCAN+rVV10": {"on_each_member's_sign": {"agree": 2, "disagree": 0}, "on_each_pair's_order": {"agree": 1, "disagree": 0}, "mean_difference": 0.08, "mean_absolute_difference_as_percent_of_the_mean_size": 16.7, "mean_absolute_difference_in_changes_between_members_as_percent_of_their_mean_size": 87.5}, "RPBE against r²SCAN+rVV10": {"on_each_member's_sign": {"agree": 2, "disagree": 0}, "on_each_pair's_order": {"agree": 1, "disagree": 0}, "mean_difference": 0.075, "mean_absolute_difference_as_percent_of_the_mean_size": 12.3, "mean_absolute_difference_in_changes_between_members_as_percent_of_their_mean_size": 64.6}}}, {"quantity": "the atom's binding energy in the deepest minimum that was found at the opening with the sheet's atoms in their places, from the free atom (positive where it binds), in eV", "methods_and_checks": ["Plane-wave PAW DFT in our DFT code, on a neutral, free-standing sheet. r²SCAN+rVV10 (in TaS₂ and NbS₂, rev-vdW-DF2) relaxed the minima and paths, which the learned potential PET-MAD-S 1.6 proposed, and the other functionals are single points at its structures. The barriers are unchecked, as we found no measured one for a metal's passage through a known opening. Against related measurements, mostly on supported sheets or bulk crystals, r²SCAN+rVV10 missed two of our marks. Taking a top under the free atom's energy plus 0.3 eV as passable, it gave 4 of 5 reported outcomes (3 of them inferred with DFT's help), but not the only one that was blocked, Au at bilayer silica. For K on graphene it gave a binding 46% (0.46 eV) stronger, and a height just over 7% lower, than those on graphite, against marks of 25% and 7%. It met our marks on 6 bond lengths in graphene's holes (1.2% off on average; 4 are EXAFS fits of N-doped carbon powders) and on adatoms' sites and magnetism (5 of 6 right, but not Co's site). The search can miss a lower path or minimum. A second one, with other random starts and twice the effort, moved 5 of 58 random cases' barriers by over 0.1 eV: one down by 0.4 eV (53%), and four up by 8 to 14%. Another learned potential led DFT to a barrier over 0.1 eV lower in 2 of 27 (by 4 to 5%), and to such a deeper minimum in 1 of 28 (by 7% of its binding). Cells about twice as large moved 10 barriers by 0.05 eV on average (1.5% of their mean, but 45% of the smallest), and their binding energies by up to 7%, though the cases that depend most on the k-mesh weren't among them. In 4 cases VASP, on the same structures, differed by up to 0.02 eV in the barrier (at most 8%) and up to 0.13 eV in the binding energy (29% of that one)."], "members": [{"member": "graphene", "r²SCAN+rVV10": 8.51, "HSE06+rVV10": 8.57, "rev-vdW-DF2": 8.56, "RPBE": 7.19}, {"member": "monolayer h-BN", "r²SCAN+rVV10": 9.11, "HSE06+rVV10": 9.3, "rev-vdW-DF2": 9.3, "RPBE": 8.19}], "agreement": {"margin": 0.1, "all methods": {"on_each_member's_sign": {"agree": 2, "disagree": 0}, "on_each_pair's_order": {"agree": 1, "disagree": 0}}, "HSE06+rVV10 against r²SCAN+rVV10": {"on_each_member's_sign": {"agree": 2, "disagree": 0}, "on_each_pair's_order": {"agree": 1, "disagree": 0}, "mean_difference": 0.125, "mean_absolute_difference_as_percent_of_the_mean_size": 1.4, "mean_absolute_difference_in_changes_between_members_as_percent_of_their_mean_size": 21.7}, "rev-vdW-DF2 against r²SCAN+rVV10": {"on_each_member's_sign": {"agree": 2, "disagree": 0}, "on_each_pair's_order": {"agree": 1, "disagree": 0}, "mean_difference": 0.12, "mean_absolute_difference_as_percent_of_the_mean_size": 1.4, "mean_absolute_difference_in_changes_between_members_as_percent_of_their_mean_size": 23.3}, "RPBE against r²SCAN+rVV10": {"on_each_member's_sign": {"agree": 2, "disagree": 0}, "on_each_pair's_order": {"agree": 1, "disagree": 0}, "mean_difference": -1.12, "mean_absolute_difference_as_percent_of_the_mean_size": 12.7, "mean_absolute_difference_in_changes_between_members_as_percent_of_their_mean_size": 66.7}}}]}